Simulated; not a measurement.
{"formula": "In2CrF6", "space_group": "P-1", "property": "orbital make-up of the electronic states", "method": {"name": "r²SCAN+U (U = 1 eV on Cr), with Löwdin's projections of the states", "program": "our DFT code", "known_error": "In our tests on eleven compounds of Cr to Ni, VASP's U, which acts on other orbitals than our DFT code's, gave the d states 1 to 9 points more of the valence edge, in one made the lowest empty state another band's, and moved the d states' centre up by up to 0.4 eV and the anion's p down by up to 0.6 in the five where those were compared, while another choice of orbitals often changes a share by 10 to 60% of itself."}, "notes": ["Our DFT code projects the states on free atoms' orbitals, made orthogonal by Löwdin's method, and our own script averages over energy, so counts and shares are approximate.", "A shell's centre is the mean energy of the middle 80% of its filled states, over all its element's atoms, and its marks are the means around their 10% and 90% points. Its count includes its share of the bonds, so a formally empty shell has one too.", "What a shell has below the lowest energy that is counted, as in the 2s bands of N, O and F, is left out, so its count can be short.", "Energies are from the valence-band top, and states are counted down to −12 eV, or −17 for In 5s. A shell may have gaps between its marks, so its centre is a mean and needn't be a level. Weight in a distant band can pull a mark far out, and the centre too.", "The U lowers the filled states of the shell that it acts on and raises the empty ones, so these figures depend on its size.", "The shares of the highest filled and the lowest empty state are means over any states that are degenerate with them. Those within 0.3 eV can differ, since a flatter band nearby can outweigh that state.", "The rest of the states lies in shells that aren't named, such as most elements' outer s, or in no orbital, as between the atoms. Most metals' empty p shells aren't projected on, so their neighbours' counts and shares take in part of that weight.", "These states are calculated without spin–orbit coupling, which would split In 5p.", "The remaining notes are on the crystal's structure and ground state.", "In our tests on five chlorides and bromides, the gap in r²SCAN with a U was up to 1.5 eV too narrow. We have tested no fluoride, whose gap may be several eV too narrow.", "r²SCAN+U can choose the wrong magnetic order, or give one to a crystal that really has none."], "caution": "The crystal's structure or ground state is in some doubt; see the notes after the results.", "structure": {"cell": {"a": 5.016, "b": 5.027, "c": 5.645, "alpha": 74.39, "beta": 66.84, "gamma": 85.98}, "sites": [["In", "2i", 0.3915, 0.4189, 0.3446], ["Cr", "1a", 0, 0, 0], ["F", "2i", 0.042, 0.7626, 0.338], ["F", "2i", 0.2482, 0.3769, 0.0551], ["F", "2i", 0.3924, 0.9431, 0.7628]], "relaxed_in": "r²SCAN+U (U = 1 eV on Cr)", "starting_structure": "a calculated one from the Alexandria database"}, "values": {"filled_shells": {"In 5s": {"electrons_per_atom": 0.8, "centre_eV": -5.45, "lower_mark_eV": -8.4, "upper_mark_eV": -2.0}, "In 5p": {"electrons_per_atom": 0.8, "centre_eV": -5.16, "lower_mark_eV": -7.3, "upper_mark_eV": -2.1}, "Cr 3d": {"electrons_per_atom": 4.3, "centre_eV": -1.43, "lower_mark_eV": -6.1, "upper_mark_eV": -0.1}, "F 2p": {"electrons_per_atom": 5.6, "centre_eV": -5.79, "lower_mark_eV": -7.4, "upper_mark_eV": -4.6}}, "shares_within_0.3_eV_of_the_valence_band_top_percent": {"Cr 3d": 82, "F 2p": 9, "In 5p": 1, "In 5s": 1, "the rest": 6}, "shares_within_0.3_eV_of_the_conduction_band_bottom_percent": {"In 5s": 54, "F 2p": 15, "In 5p": 11, "Cr 3d": 10, "the rest": 10}, "shares_of_the_highest_filled_state_percent": {"Cr 3d": 82, "F 2p": 10, "In 5p": 1, "the rest": 6}, "shares_of_the_lowest_empty_state_percent": {"In 5s": 61, "F 2p": 17, "In 5p": 13, "the rest": 9}}, "ground_state": {"method": "r²SCAN+U", "program": "our DFT code", "energy_above_hull_meV_per_atom": 32, "magnetic_order": "antiferromagnetic"}, "notes_on_the_results": {"notes": ["The remaining notes are on the crystal's structure and ground state.", "The electrons with a U may settle in several states, and this is the lowest that a search found in this cell."]}, "run_times": {"this_property": ["Our DFT code, r²SCAN+U single point with density of states (18 atoms, 75 k-points, 840-point k-mesh for the density of states, spin-polarised): 1.8 min on 16 vCPUs (AMD EPYC)."]}}